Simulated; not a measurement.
{"series": "HfO2 with n Si on cation sites, in a cell of 32 formula units, as a (111) film at 0% strain", "what_changes": "the number n", "about": "These values are gathered from the members' own records, and the series may have further members that aren't given here. A pair of members is compared in the methods that have both. The methods disagree on it if two put it in opposite orders, each by more than any stated margin, and it's otherwise too close to tell if one is within that margin. Signs are counted likewise. A percentage is null where the mean size is within the margin. Agreement between methods doesn't show that they're right.", "quantities": [{"quantity": "the monoclinic (P2₁/c) phase's energy over that of the polar phase in the film's named orientation, in meV per formula unit", "methods_and_checks": ["DFT, from structures that the learned potential PET-MAD proposed. Each semilocal functional has its own relaxations, and any other method is a single point on those of r²SCAN+rVV10. A film is a bulk cell, strained from its own composition's stress-free polar phase. This phase takes its lowest orientation on that plane in r²SCAN+rVV10, while the polar one that it's set against isn't turned. The other methods mostly keep that orientation, which needn't be their lowest. The nearest checks against measurements follow, for r²SCAN+rVV10. The tetragonal phase's energy over the monoclinic's at 0 K, against the heats of that change in hot HfO2 and ZrO2: 28% too high on 2 values (mark 30%); the change is 98% off. This missed our marks. Whether the dopants with which one lab found a high remanent polarisation (Y, La, Sr, Ba, Nd, Sm and Er) favour polar over monoclinic HfO2, at 6.25%, more than those with a low one (Al, Ga, In, Mg, Co and Ni): 42 of 42 pairs go the right way. This met our marks. The order within either group wasn't tested. Which way HfO2's phases move with more Y, Sr, Ba, Mg or Ce, against experiment: 5 of 6 go the right way. This met our marks. The wrong one is Mg's."], "members": [{"member": "n = 0 (Hf32O64)", "note": "Its own record lists a doubt. The cell that is listed as the monoclinic phase is strongly distorted, and lies 28% of the way to the tetragonal phase.", "r²SCAN": 24.4, "PBEsol": 35.7, "LDA": 58.4, "HSE06": 9.7}, {"member": "n = 2 (Hf30Si2O64)", "note": "Its own record lists a doubt. The cell that is listed as the monoclinic phase is strongly distorted, and lies 32% of the way to the tetragonal phase.", "r²SCAN": -10.1, "PBEsol": 3.3, "LDA": 22.2, "HSE06": -25.1}]}, {"quantity": "the tetragonal (P4₂/nmc) phase's energy over that of the polar phase in the film's named orientation, in meV per formula unit", "methods_and_checks": ["DFT, from structures that the learned potential PET-MAD proposed. Each semilocal functional has its own relaxations, and any other method is a single point on those of r²SCAN+rVV10. A film is a bulk cell, strained from its own composition's stress-free polar phase. This phase takes its lowest orientation on that plane in r²SCAN+rVV10, while the polar one that it's set against isn't turned. The other methods mostly keep that orientation, which needn't be their lowest. The nearest checks against measurements follow, for r²SCAN+rVV10. The tetragonal phase's energy over the monoclinic's at 0 K, against the heats of that change in hot HfO2 and ZrO2: 28% too high on 2 values (mark 30%); the change is 98% off. This missed our marks. Whether the dopants with which one lab found a high remanent polarisation (Y, La, Sr, Ba, Nd, Sm and Er) favour polar over monoclinic HfO2, at 6.25%, more than those with a low one (Al, Ga, In, Mg, Co and Ni): 42 of 42 pairs go the right way. This met our marks. The order within either group wasn't tested. Which way HfO2's phases move with more Y, Sr, Ba, Mg or Ce, against experiment: 5 of 6 go the right way. This met our marks. The wrong one is Mg's."], "members": [{"member": "n = 0 (Hf32O64)", "r²SCAN+rVV10": 81.8, "r²SCAN": 83.0, "PBEsol": 75.9, "LDA": 69.6, "HSE06": 77.7}, {"member": "n = 2 (Hf30Si2O64)", "note": "Its own record lists a doubt. The cell that is listed as tetragonal is so only on average. It has distorted with the cell's own period, and only 53% of the Hf and Zr that could have eight bonds keep them. An undistorted tetragonal phase would lie higher.", "r²SCAN": -11.6, "PBEsol": -5.6, "LDA": -8.7, "HSE06": -18.9}]}, {"quantity": "the best-oriented polar phase's energy over that of the polar phase in the film's named orientation, in meV per formula unit", "methods_and_checks": ["DFT, from structures that the learned potential PET-MAD proposed. Each semilocal functional has its own relaxations, and any other method is a single point on those of r²SCAN+rVV10. A film is a bulk cell, strained from its own composition's stress-free polar phase. This phase takes its lowest orientation on that plane in r²SCAN+rVV10, while the polar one that it's set against isn't turned. The other methods mostly keep that orientation, which needn't be their lowest. The nearest checks against measurements follow, for r²SCAN+rVV10. The tetragonal phase's energy over the monoclinic's at 0 K, against the heats of that change in hot HfO2 and ZrO2: 28% too high on 2 values (mark 30%); the change is 98% off. This missed our marks. Whether the dopants with which one lab found a high remanent polarisation (Y, La, Sr, Ba, Nd, Sm and Er) favour polar over monoclinic HfO2, at 6.25%, more than those with a low one (Al, Ga, In, Mg, Co and Ni): 42 of 42 pairs go the right way. This met our marks. The order within either group wasn't tested. Which way HfO2's phases move with more Y, Sr, Ba, Mg or Ce, against experiment: 5 of 6 go the right way. This met our marks. The wrong one is Mg's."], "members": [{"member": "n = 0 (Hf32O64)", "r²SCAN+rVV10": 0.0, "r²SCAN": 0.0, "PBEsol": 0.0, "LDA": 0.0, "HSE06": 0.0}, {"member": "n = 2 (Hf30Si2O64)", "r²SCAN+rVV10": 0.0, "r²SCAN": 0.0, "PBEsol": 0.0, "LDA": 0.0, "HSE06": 0.0}], "agreement": {"margin": 2.0, "all methods": {"on_each_member's_sign": {"agree": 0, "disagree": 0, "too_close_to_tell": 2}, "on_each_pair's_order": {"agree": 0, "disagree": 0, "too_close_to_tell": 1}}, "r²SCAN against r²SCAN+rVV10": {"on_each_member's_sign": {"agree": 0, "disagree": 0, "too_close_to_tell": 2}, "on_each_pair's_order": {"agree": 0, "disagree": 0, "too_close_to_tell": 1}, "mean_difference": 0.0, "mean_absolute_difference_as_percent_of_the_mean_size": null, "mean_absolute_difference_in_changes_between_members_as_percent_of_their_mean_size": null}, "PBEsol against r²SCAN+rVV10": {"on_each_member's_sign": {"agree": 0, "disagree": 0, "too_close_to_tell": 2}, "on_each_pair's_order": {"agree": 0, "disagree": 0, "too_close_to_tell": 1}, "mean_difference": 0.0, "mean_absolute_difference_as_percent_of_the_mean_size": null, "mean_absolute_difference_in_changes_between_members_as_percent_of_their_mean_size": null}, "LDA against r²SCAN+rVV10": {"on_each_member's_sign": {"agree": 0, "disagree": 0, "too_close_to_tell": 2}, "on_each_pair's_order": {"agree": 0, "disagree": 0, "too_close_to_tell": 1}, "mean_difference": 0.0, "mean_absolute_difference_as_percent_of_the_mean_size": null, "mean_absolute_difference_in_changes_between_members_as_percent_of_their_mean_size": null}, "HSE06 against r²SCAN+rVV10": {"on_each_member's_sign": {"agree": 0, "disagree": 0, "too_close_to_tell": 2}, "on_each_pair's_order": {"agree": 0, "disagree": 0, "too_close_to_tell": 1}, "mean_difference": 0.0, "mean_absolute_difference_as_percent_of_the_mean_size": null, "mean_absolute_difference_in_changes_between_members_as_percent_of_their_mean_size": null}}}, {"quantity": "the polar phase's gap, in eV", "methods_and_checks": ["DFT, from structures that the learned potential PET-MAD proposed. Each semilocal functional has its own relaxations, and any other method is a single point on those of r²SCAN+rVV10. A film is a bulk cell, strained from its own composition's stress-free polar phase. The gap counts a defect's level. The nearest checks against measurements follow. The HSE06 gap, against a film of Hf0.5Zr0.5O2: 6% too high on 1 value (mark 10%). This met our marks."], "members": [{"member": "n = 0 (Hf32O64)", "r²SCAN+rVV10": 4.98, "r²SCAN": 4.98, "PBEsol": 4.38, "LDA": 4.37, "HSE06": 6.14}, {"member": "n = 2 (Hf30Si2O64)", "r²SCAN+rVV10": 4.93, "r²SCAN": 4.96, "PBEsol": 4.35, "LDA": 4.31, "HSE06": 6.1}], "agreement": {"margin": 0.03, "all methods": {"on_each_member's_sign": {"agree": 2, "disagree": 0}, "on_each_pair's_order": {"agree": 0, "disagree": 0, "too_close_to_tell": 1}}, "r²SCAN against r²SCAN+rVV10": {"on_each_member's_sign": {"agree": 2, "disagree": 0}, "on_each_pair's_order": {"agree": 0, "disagree": 0, "too_close_to_tell": 1}, "mean_difference": 0.015, "mean_absolute_difference_as_percent_of_the_mean_size": 0.3, "mean_absolute_difference_in_changes_between_members_as_percent_of_their_mean_size": 60.0}, "PBEsol against r²SCAN+rVV10": {"on_each_member's_sign": {"agree": 2, "disagree": 0}, "on_each_pair's_order": {"agree": 0, "disagree": 0, "too_close_to_tell": 1}, "mean_difference": -0.59, "mean_absolute_difference_as_percent_of_the_mean_size": 11.9, "mean_absolute_difference_in_changes_between_members_as_percent_of_their_mean_size": 40.0}, "LDA against r²SCAN+rVV10": {"on_each_member's_sign": {"agree": 2, "disagree": 0}, "on_each_pair's_order": {"agree": 1, "disagree": 0}, "mean_difference": -0.615, "mean_absolute_difference_as_percent_of_the_mean_size": 12.4, "mean_absolute_difference_in_changes_between_members_as_percent_of_their_mean_size": 20.0}, "HSE06 against r²SCAN+rVV10": {"on_each_member's_sign": {"agree": 2, "disagree": 0}, "on_each_pair's_order": {"agree": 1, "disagree": 0}, "mean_difference": 1.16, "mean_absolute_difference_as_percent_of_the_mean_size": 23.5, "mean_absolute_difference_in_changes_between_members_as_percent_of_their_mean_size": 20.0}}}, {"quantity": "the barrier to uniform reversal by the tetragonal structure, in meV per formula unit", "methods_and_checks": ["DFT, from structures that the learned potential PET-MAD proposed. Each semilocal functional has its own relaxations, and any other method is a single point on those of r²SCAN+rVV10. A film is a bulk cell, strained from its own composition's stress-free polar phase. A barrier is its top over the starting state, so it leaves out the larger climb from any lower structure on the way. Barriers have no measured values. The nearest checks against measurements follow, for r²SCAN+rVV10. The steepest slope of a uniform reversal's energy against its polarisation, on the route where it's least, against the coercive fields along c of (111) HfO2 films with Ce, Y or Zr: 7.7 times as large on 5 values (mark 50%). This missed our marks. Films switch by nuclei and moving walls."], "members": [{"member": "n = 0 (Hf32O64)", "r²SCAN+rVV10": 86.2, "r²SCAN": 85.0, "PBEsol": 80.4, "LDA": 79.7, "HSE06": 81.0}, {"member": "n = 2 (Hf30Si2O64)", "r²SCAN+rVV10": 28.4, "r²SCAN": 24.3, "PBEsol": 33.5, "LDA": 42.5, "HSE06": 22.8}], "agreement": {"margin": 2.0, "all methods": {"on_each_member's_sign": {"agree": 2, "disagree": 0}, "on_each_pair's_order": {"agree": 1, "disagree": 0}}, "r²SCAN against r²SCAN+rVV10": {"on_each_member's_sign": {"agree": 2, "disagree": 0}, "on_each_pair's_order": {"agree": 1, "disagree": 0}, "mean_difference": -2.65, "mean_absolute_difference_as_percent_of_the_mean_size": 4.6, "mean_absolute_difference_in_changes_between_members_as_percent_of_their_mean_size": 5.0}, "PBEsol against r²SCAN+rVV10": {"on_each_member's_sign": {"agree": 2, "disagree": 0}, "on_each_pair's_order": {"agree": 1, "disagree": 0}, "mean_difference": -0.35, "mean_absolute_difference_as_percent_of_the_mean_size": 9.5, "mean_absolute_difference_in_changes_between_members_as_percent_of_their_mean_size": 18.9}, "LDA against r²SCAN+rVV10": {"on_each_member's_sign": {"agree": 2, "disagree": 0}, "on_each_pair's_order": {"agree": 1, "disagree": 0}, "mean_difference": 3.8, "mean_absolute_difference_as_percent_of_the_mean_size": 18.0, "mean_absolute_difference_in_changes_between_members_as_percent_of_their_mean_size": 35.6}, "HSE06 against r²SCAN+rVV10": {"on_each_member's_sign": {"agree": 2, "disagree": 0}, "on_each_pair's_order": {"agree": 1, "disagree": 0}, "mean_difference": -5.4, "mean_absolute_difference_as_percent_of_the_mean_size": 9.4, "mean_absolute_difference_in_changes_between_members_as_percent_of_their_mean_size": 0.7}}}, {"quantity": "the barrier to uniform reversal across the cation planes, in meV per formula unit", "methods_and_checks": ["DFT, from structures that the learned potential PET-MAD proposed. Each semilocal functional has its own relaxations, and any other method is a single point on those of r²SCAN+rVV10. A film is a bulk cell, strained from its own composition's stress-free polar phase. A barrier is its top over the starting state, so it leaves out the larger climb from any lower structure on the way. Barriers have no measured values. The nearest checks against measurements follow, for r²SCAN+rVV10. The steepest slope of a uniform reversal's energy against its polarisation, on the route where it's least, against the coercive fields along c of (111) HfO2 films with Ce, Y or Zr: 7.7 times as large on 5 values (mark 50%). This missed our marks. Films switch by nuclei and moving walls."], "members": [{"member": "n = 0 (Hf32O64)", "r²SCAN+rVV10": 171.1, "r²SCAN": 184.4, "PBEsol": 173.4, "LDA": 171.7, "HSE06": 200.3}, {"member": "n = 2 (Hf30Si2O64)", "r²SCAN+rVV10": 194.6, "r²SCAN": 204.4, "PBEsol": 195.3, "LDA": 195.1, "HSE06": 215.0}], "agreement": {"margin": 2.0, "all methods": {"on_each_member's_sign": {"agree": 2, "disagree": 0}, "on_each_pair's_order": {"agree": 1, "disagree": 0}}, "r²SCAN against r²SCAN+rVV10": {"on_each_member's_sign": {"agree": 2, "disagree": 0}, "on_each_pair's_order": {"agree": 1, "disagree": 0}, "mean_difference": 11.6, "mean_absolute_difference_as_percent_of_the_mean_size": 6.3, "mean_absolute_difference_in_changes_between_members_as_percent_of_their_mean_size": 14.9}, "PBEsol against r²SCAN+rVV10": {"on_each_member's_sign": {"agree": 2, "disagree": 0}, "on_each_pair's_order": {"agree": 1, "disagree": 0}, "mean_difference": 1.5, "mean_absolute_difference_as_percent_of_the_mean_size": 0.8, "mean_absolute_difference_in_changes_between_members_as_percent_of_their_mean_size": 6.8}, "LDA against r²SCAN+rVV10": {"on_each_member's_sign": {"agree": 2, "disagree": 0}, "on_each_pair's_order": {"agree": 1, "disagree": 0}, "mean_difference": 0.55, "mean_absolute_difference_as_percent_of_the_mean_size": 0.3, "mean_absolute_difference_in_changes_between_members_as_percent_of_their_mean_size": 0.4}, "HSE06 against r²SCAN+rVV10": {"on_each_member's_sign": {"agree": 2, "disagree": 0}, "on_each_pair's_order": {"agree": 1, "disagree": 0}, "mean_difference": 24.8, "mean_absolute_difference_as_percent_of_the_mean_size": 13.6, "mean_absolute_difference_in_changes_between_members_as_percent_of_their_mean_size": 37.4}}}, {"quantity": "the barrier on the lowest free path found, in meV per formula unit", "methods_and_checks": ["DFT, from structures that the learned potential PET-MAD proposed. Each semilocal functional has its own relaxations, and any other method is a single point on those of r²SCAN+rVV10. A film is a bulk cell, strained from its own composition's stress-free polar phase. A barrier is its top over the starting state, so it leaves out the larger climb from any lower structure on the way. On a free path the rows of atoms needn't reverse in step, so its barrier depends on the cell's size. The main method is r²SCAN+rVV10. The other methods have only the saddle that is highest in the main one. Barriers have no measured values. The nearest checks against measurements follow, for r²SCAN+rVV10. The steepest slope of a uniform reversal's energy against its polarisation, on the route where it's least, against the coercive fields along c of (111) HfO2 films with Ce, Y or Zr: 7.7 times as large on 5 values (mark 50%). This missed our marks. Films switch by nuclei and moving walls."], "members": [{"member": "n = 0 (Hf32O64)", "r²SCAN+rVV10": 62.4, "r²SCAN": 66.7, "PBEsol": 61.2, "LDA": 61.1}, {"member": "n = 2 (Hf30Si2O64)", "r²SCAN+rVV10": 20.6, "r²SCAN": 16.8, "PBEsol": 25.0, "LDA": 29.2}]}, {"quantity": "the polarisation that reverses by the tetragonal structure, in μC/cm²", "methods_and_checks": ["DFT, from structures that the learned potential PET-MAD proposed. Each semilocal functional has its own relaxations, and any other method is a single point on those of r²SCAN+rVV10. A film is a bulk cell, strained from its own composition's stress-free polar phase. The nearest checks against measurements follow, for r²SCAN+rVV10. The polarisation by the tetragonal route, against spontaneous ones inferred from Y-doped HfO2 films: 12% off on 3 values (mark 20%). This met our marks. That polarisation, against √3 times the remanent one of (111) HfO2 films with Ce, Y or Zr: 2.1 times as large on 5 values (mark 20%); the changes are 46% off; 2 of 2 go the right way. This missed our marks. A remanent value counts only the part of a film that is polar and switches."], "members": [{"member": "n = 0 (Hf32O64)", "r²SCAN+rVV10": 53.9, "r²SCAN": 52.1, "PBEsol": 54.4, "LDA": 56.8}, {"member": "n = 2 (Hf30Si2O64)", "r²SCAN+rVV10": 41.4, "r²SCAN": 38.2, "PBEsol": 42.5, "LDA": 46.9}], "agreement": {"margin": 0.3, "all methods": {"on_each_member's_sign": {"agree": 2, "disagree": 0}, "on_each_pair's_order": {"agree": 1, "disagree": 0}}, "r²SCAN against r²SCAN+rVV10": {"on_each_member's_sign": {"agree": 2, "disagree": 0}, "on_each_pair's_order": {"agree": 1, "disagree": 0}, "mean_difference": -2.5, "mean_absolute_difference_as_percent_of_the_mean_size": 5.2, "mean_absolute_difference_in_changes_between_members_as_percent_of_their_mean_size": 11.2}, "PBEsol against r²SCAN+rVV10": {"on_each_member's_sign": {"agree": 2, "disagree": 0}, "on_each_pair's_order": {"agree": 1, "disagree": 0}, "mean_difference": 0.8, "mean_absolute_difference_as_percent_of_the_mean_size": 1.7, "mean_absolute_difference_in_changes_between_members_as_percent_of_their_mean_size": 4.8}, "LDA against r²SCAN+rVV10": {"on_each_member's_sign": {"agree": 2, "disagree": 0}, "on_each_pair's_order": {"agree": 1, "disagree": 0}, "mean_difference": 4.2, "mean_absolute_difference_as_percent_of_the_mean_size": 8.8, "mean_absolute_difference_in_changes_between_members_as_percent_of_their_mean_size": 20.8}}}, {"quantity": "the polarisation that reverses across the cation planes, in μC/cm²", "methods_and_checks": ["DFT, from structures that the learned potential PET-MAD proposed. Each semilocal functional has its own relaxations, and any other method is a single point on those of r²SCAN+rVV10. A film is a bulk cell, strained from its own composition's stress-free polar phase. The nearest checks against measurements follow, for r²SCAN+rVV10. The polarisation by the tetragonal route, against spontaneous ones inferred from Y-doped HfO2 films: 12% off on 3 values (mark 20%). This met our marks. That polarisation, against √3 times the remanent one of (111) HfO2 films with Ce, Y or Zr: 2.1 times as large on 5 values (mark 20%); the changes are 46% off; 2 of 2 go the right way. This missed our marks. A remanent value counts only the part of a film that is polar and switches."], "members": [{"member": "n = 0 (Hf32O64)", "r²SCAN+rVV10": 68.1, "r²SCAN": 69.3, "PBEsol": 67.7, "LDA": 67.4}, {"member": "n = 2 (Hf30Si2O64)", "r²SCAN+rVV10": 81.0, "r²SCAN": 83.2, "PBEsol": 80.3, "LDA": 79.1}], "agreement": {"margin": 0.3, "all methods": {"on_each_member's_sign": {"agree": 2, "disagree": 0}, "on_each_pair's_order": {"agree": 1, "disagree": 0}}, "r²SCAN against r²SCAN+rVV10": {"on_each_member's_sign": {"agree": 2, "disagree": 0}, "on_each_pair's_order": {"agree": 1, "disagree": 0}, "mean_difference": 1.7, "mean_absolute_difference_as_percent_of_the_mean_size": 2.3, "mean_absolute_difference_in_changes_between_members_as_percent_of_their_mean_size": 7.8}, "PBEsol against r²SCAN+rVV10": {"on_each_member's_sign": {"agree": 2, "disagree": 0}, "on_each_pair's_order": {"agree": 1, "disagree": 0}, "mean_difference": -0.55, "mean_absolute_difference_as_percent_of_the_mean_size": 0.7, "mean_absolute_difference_in_changes_between_members_as_percent_of_their_mean_size": 2.3}, "LDA against r²SCAN+rVV10": {"on_each_member's_sign": {"agree": 2, "disagree": 0}, "on_each_pair's_order": {"agree": 1, "disagree": 0}, "mean_difference": -1.3, "mean_absolute_difference_as_percent_of_the_mean_size": 1.7, "mean_absolute_difference_in_changes_between_members_as_percent_of_their_mean_size": 9.3}}}]}